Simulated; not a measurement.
{"step": "SiI3OCH3* → SiI2OCH3* + I*", "face": "ZrSi₂(021)", "about": "Part of a network of reactions for the thermal atomic layer deposition of ZrSi2 on itself. The slab was cut from the crystal at rev-vdW-DF2's lattice (a = 3.698, b = 14.789, c = 3.674 Å), and is 8.9 Å thick, with its lowest 56% of atoms held and Si outermost. In rev-vdW-DF2 it had the lowest surface energy, by only 2.8%, of 36 endings of 9 low-index faces that aren't polar, each in its smallest cell, at chemical potentials midway between those of the film's equilibria with its two neighbouring solids. In rev-vdW-DF2's tests of this slab with Cl, CO and an adatom, a finer k-mesh than the energies' moved an energy of adsorption by up to 0.02 eV (1.3%), a wider cell (where the site was the same) by 0.03 eV (2.3%), and more held layers by 0.10 eV (7.1%), where the percentages are of those energies' mean size. By rev-vdW-DF2's static energies this ending would take up more Si even at the film's Si-poor limit, so a lone fragment here binds to a face that would probably be partly covered.", "method": "Plane-wave PAW DFT in our DFT code. rev-vdW-DF2 made the structures and vibrations, from starts that learned potentials proposed, and r²SCAN+rVV10, optB88-vdW and RPBE are single points on those structures. optB88-vdW is close kin to rev-vdW-DF2, so their agreement shows little, and RPBE has no dispersion, so it binds large fragments too weakly. A star marks what is adsorbed. Each fragment is alone in its cell on a clean face, where a film that grows is crowded and rough. Energies are electronic, with no zero-point energy unless they say so. The slab is Zr18Si36, with its lowest 30 atoms held, in a cell of 0.92 nm² by 27.5 Å, with a dipole correction. Its k-mesh is 2×2 shifted for structures and 3×3 for energies, which are extrapolated from a Gaussian smearing of 0.2 eV. Each energy had a search for lower electronic states. rev-vdW-DF2's also tested for a magnet, and the other methods have spin only where it found one. Wavenumbers are with the slab held still, so by the reduced mass the stretch of a bond to one of its atoms is too low, by up to about half where that atom is much the lighter. Reactants and products are each at their lowest found, and apart, from runs that aren't among those timed here. For a metal complex that any cycle doses, a whole silane, H2, O2, O3 and N2O, that is only among the forms in which it lands from the gas. Free molecules and solids were relaxed in rev-vdW-DF2 too, in cells and meshes of their own, and each method has one cutoff for them and the slab. Atoms count as bonded within 1.22 times the sum of their covalent radii plus 0.1 Å, and hollows of different stacking aren't told apart.", "search": "The learned potential PET-MAD began 18 scans and 40 guesses with the bonds half made, and refined the lowest, which it also tried at 24 other places. Another learned potential climbed from 32 copies of the lowest tops. DFT tried 3 of the lowest paths, and a lower one may exist. Moves between sites and conformers are taken to be faster than the step. One calculator jumped between all these structures, which is the likely cause of any warning on its trajectory's energy.", "known_errors": ["Against 15 barriers of small molecules on Ru, Rh, Ir and NiAl, derived from measurements (three are those of functionals that match molecular beams, one of them RPBE), the mean absolute error was 0.41 eV (46% of the mean size) in rev-vdW-DF2, 0.50 (55%) in r²SCAN+rVV10, 0.35 (39%) in optB88-vdW and 0.16 (18%) in RPBE. On average rev-vdW-DF2 put the 7 from the gas 0.56 eV (77%) too low, the 5 splittings on the surface 0.29 eV (31%) too low and the 3 recombinations 0.28 eV (22%) too high. In rev-vdW-DF2, 29 differences between them of over 0.2 eV (0.87 on average) were 58% off, and 86% had the right sign. So rev-vdW-DF2 missed our pass mark (0.2 eV and 25%, with differences under 50% off and 85% right in sign). RPBE met it. Trends between faces are barely tested. No measured case had a halogen, a precursor or a large ligand, or was on Mo or a silicide.", "A random 162 steps were searched again on PET-MAD alone, about three times as hard and from another seed. In rev-vdW-DF2 its top was over 0.1 eV lower (about 14% of a typical barrier) in 24, and that much higher in 11. Only 10 of the lower ones were converged saddles that lead to the products, and those were at most 0.5 eV lower.", "As a test of the program alone, VASP made r²SCAN+rVV10 single points on the same structures for 1099 steps of smaller fragments without spin. Its barriers differed from our DFT code's by a mean 0.004 eV (0.6% of their mean size), and by at most 0.03."], "outcome": "The top is a saddle that was converged on DFT's forces, with a negative curvature along its mode. DFT relaxations from its two sides gave the structures before and after it. Those could stop at 0.05 eV/Å, so either may be a shelf and no true minimum.", "top_above_the_reactants_eV": {"rev-vdW-DF2": 0.01, "r²SCAN+rVV10": 0.15, "optB88-vdW": 0.04, "RPBE": 0.24, "range": "0.23 eV, 209% of their mean size (0.14 eV without RPBE)"}, "top_above_the_free_molecule_eV": {"rev-vdW-DF2": -0.86, "r²SCAN+rVV10": -0.66, "optB88-vdW": -0.94, "RPBE": 0.48, "range": "1.42 eV, 193% of their mean size (0.28 eV without RPBE)", "signs": "differ, but only by RPBE's"}, "reaction_energy_eV": {"rev-vdW-DF2": -2.01, "r²SCAN+rVV10": -2.24, "optB88-vdW": -1.95, "RPBE": -1.52, "range": "0.72 eV, 37% of their mean size (0.29 eV without RPBE)", "signs": "agree"}, "rates": {"about": "By transition-state theory, at kT/h over the highest in free energy of the top and the two sides, with no tunnelling, diffusion or count of equivalent paths. Where two fragments meet, a constant is per site, and is to be multiplied by both coverages. The adsorbate's atoms vibrate harmonically on a rigid slab, with imaginary modes and those under 50 cm⁻¹ raised to that, which understates the entropy of what is loosely bound.", "°C": [200, 300, 400], "forward": {"rev-vdW-DF2_zero_point_change_to_the_top_eV": -0.02, "rev-vdW-DF2_prefactor_over_the_top_at_300_°C_per_s": "4.9e+12", "log10_rate_constant_per_s": {"rev-vdW-DF2": [12.8, 12.8, 12.8], "r²SCAN+rVV10": [11.3, 11.6, 11.7], "optB88-vdW": [12.5, 12.5, 12.6], "RPBE": [10.3, 10.8, 11.1], "range": [2.5, 2.0, 1.7], "range_without_RPBE": [1.5, 1.2, 1.1]}}, "backward": {"rev-vdW-DF2_zero_point_change_to_the_top_eV": -0.03, "rev-vdW-DF2_prefactor_over_the_top_at_300_°C_per_s": "1.4e+13", "log10_rate_constant_per_s": {"rev-vdW-DF2": [-8.1, -4.4, -1.7], "r²SCAN+rVV10": [-12.0, -7.6, -4.4], "optB88-vdW": [-7.8, -4.1, -1.5], "RPBE": [-5.3, -2.1, 0.2], "range": [6.7, 5.5, 4.6], "range_without_RPBE": [4.2, 3.5, 2.9]}}, "from_the_gas": {"about": "Of an ideal gas that is trapped at every collision, and then either leaves or takes this step, on 15 sites a nm².", "collisions_per_site_and_s_at_10_Pa": [3900.0, 3500.0, 3200.0], "log10_chance_per_collision": {"rev-vdW-DF2": [0.0, 0.0, 0.0], "r²SCAN+rVV10": [0.0, -0.2, -0.6], "optB88-vdW": [0.0, 0.0, 0.0], "RPBE": [-10.8, -9.8, -9.0], "range": [10.8, 9.8, 9.0], "range_without_RPBE": [0.0, 0.2, 0.6]}}}, "in_rev-vdW-DF2": {"apart": {"SiI3OCH3*": "I to 1 Zr", "SiI2OCH3*": "O to 1 Zr; Si to 1 Si and 1 Zr", "I*": "I to 1 Si and 1 Zr"}, "along_the_path": {"before": {"eV_against_the_top_on_the_structures_mesh": -0.01, "parting_Si6–I7_Å": 2.62, "bonded": "I to 1 Zr (×2)"}, "top": {"eV_against_the_top_on_the_structures_mesh": 0.0, "parting_Si6–I7_Å": 2.76, "bonded": "I to 1 Si and 1 Zr; I to 1 Zr"}, "after": {"eV_against_the_top_on_the_structures_mesh": -1.26, "parting_Si6–I7_Å": 4.35, "bonded": "Si to 1 Si; I to 1 Si and 1 Zr; I to 1 Zr"}}, "at_the_top": {"bonds_to_the_slab_Å": {"I7–Zr(s)": [2.98], "I7–Si(s)": [3.0], "I8–Zr(s)": [3.28]}, "own_bonds_Å": {"C1–H2": 1.1, "C1–H3": 1.1, "C1–H4": 1.1, "C1–O5": 1.44, "O5–Si6": 1.65, "Si6–I7": 2.76, "Si6–I8": 2.64, "Si6–I9": 2.51}, "bader_charge_e": -0.35, "bader_charges_e": {"C1": 0.47, "H2": 0.03, "H3": 0.03, "H4": 0.02, "O5": -1.35, "Si6": 1.51, "I7": -0.29, "I8": -0.33, "I9": -0.43}, "work_function_eV": {"clean": 4.95, "with_it": 4.8}, "d_band_centre_of_the_bonded_atoms_when_clean_eV": 1.3, "largest_move_of_a_slab_atom_Å": 0.15, "wavenumbers_cm-1": "23i 16 22 31 37 42 56 67 78 95 100 102 121 180 224 324 358 704 1034 1131 1148 1420 1437 1440 2916 2989 3023", "structure_Å": "C1 0.00 0.00 3.30; H2 0.17 1.05 3.04; H3 0.14 -0.14 4.38; H4 0.72 -0.63 2.74; O5 -1.35 -0.32 2.93; Si6 -2.09 -1.79 3.09; I7 -0.44 -3.61 1.83; I8 -4.46 -1.19 2.11; I9 -2.36 -2.29 5.53; Zr(s) -1.19 -3.16 -1.02; Si(s) 1.10 -4.72 -0.49; Zr(s) -4.10 -1.21 -1.15"}}, "notes": ["SiI3OCH3* is taken as it lands from the gas, with no full bond from its Si to the slab. A form with one may be much lower, and may be the one in which it lands on another face.", "In RPBE the reactant lies above the free molecule at this structure, so that method's rates here mean little."], "run_times": ["a search for a fragment's poses with the learned potential PET-MAD (63 atoms): 577 s on 16 vCPUs (Intel Xeon).", "a search for a step's saddles with the learned potential PET-MAD (63 atoms): 733 s on 16 vCPUs (Intel Xeon).", "rev-vdW-DF2 search for a saddle and its ends in our DFT code, with the learned potential PET-MAD choosing the steps, 2 runs (63 atoms): 113 to 746 s each on 16 vCPUs (AMD EPYC).", "rev-vdW-DF2 relaxation of a slab in our DFT code (54 atoms): 18 s on 16 vCPUs (AMD EPYC).", "rev-vdW-DF2 single point on a slab in our DFT code, with a search for lower electronic states, 3 runs (54 to 63 atoms): 10 to 800 s each on 16 vCPUs (AMD EPYC, Intel Xeon).", "r²SCAN+rVV10 single point on a slab in our DFT code, with a search for lower electronic states, 2 runs (54 to 63 atoms): 67 to 227 s each on 16 vCPUs (AMD EPYC, Intel Xeon).", "optB88-vdW single point on a slab in our DFT code, with a search for lower electronic states, 2 runs (54 to 63 atoms): 74 to 75 s each on 16 vCPUs (Intel Xeon).", "RPBE single point on a slab in our DFT code, with a search for lower electronic states, 2 runs (54 to 63 atoms): 42 to 50 s each on 16 vCPUs (Intel Xeon).", "searches for saddles and their ends with a learned potential, and not DFT (63 atoms): 30 s on one shared H100.", "rev-vdW-DF2 force constants of an adsorbate by finite differences in our DFT code, 2 runs (63 atoms): 240 to 332 s each on 16 vCPUs (AMD EPYC, Intel Xeon)."]}